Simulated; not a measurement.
{"formula": "YP5O14", "space_group": "C2/c", "property": "point defect", "of": {"defect": "interstitial H"}, "method": {"name": "HSE06 supercell at one k-point, with the atoms held where r²SCAN left them after a search in PBEsol, and corrected for its size", "program": "VASP 6.6.1, with our DFT code for the band gap and the permittivities, and pydefect 0.10.1 for the correction", "known_error": "Hydrogen's levels were 0.09 eV from measured ones on average in eight semiconductors, though in wide gaps it came out deep where a shallow state is also seen."}, "notes": ["Charges from +1 to −1 were calculated, in a supercell of 80 atoms whose images lie 9.1 Å apart. There, at one mean-value k-point, away from Γ, VASP relaxed eleven defect structures with PBEsol, and then, with r²SCAN, the best at each charge that the defect held. A relaxation stops, often at its first step in the second functional, once it is predicted to gain under 4 meV more in the first or 8 meV in the second, and that gain is counted. One that runs out of steps may have up to 50 meV left. The size correction (after Kumagai and Oba) uses a static permittivity of 5.6 to 6.1 by axis.", "Only its likeliest places were calculated, so a lower one may have been missed. Only the nearest neighbours are listed, so longer bonds may be left out.", "The remaining notes are on the crystal's structure and ground state.", "The gap in r²SCAN is typically 20 to 30% too narrow, by our tests."], "caution": "Some of these results are doubtful; see the notes after them.", "values": {"host_band_gap_eV": 7.5, "stable_charges": [1, -1], "transition_levels": [{"charges": "+1/-1", "above_valence_band_eV": 4.01, "below_conduction_band_eV": 3.49}]}, "structure": {"cell": {"a": 12.919, "b": 12.791, "c": 12.467, "beta": 91.43}, "sites": [["Y", "4e", 0, 0.0201, 0.25], ["Y", "4e", 0, 0.4684, 0.25], ["P", "8f", 0.0239, 0.3486, 0.5336], ["P", "8f", 0.146, 0.034, 0.9996], ["P", "8f", 0.1488, 0.1683, 0.6029], ["P", "8f", 0.1779, 0.2483, 0.2605], ["P", "8f", 0.1823, 0.3632, 0.8906], ["O", "8f", 0.0239, 0.3983, 0.4273], ["O", "8f", 0.0602, 0.4028, 0.6327], ["O", "8f", 0.0769, 0.0655, 0.087], ["O", "8f", 0.0855, 0.2393, 0.5223], ["O", "8f", 0.0899, 0.1287, 0.693], ["O", "8f", 0.0918, 0.3019, 0.9437], ["O", "8f", 0.113, 0.038, 0.8863], ["O", "8f", 0.1161, 0.1549, 0.2844], ["O", "8f", 0.1291, 0.3491, 0.2322], ["O", "8f", 0.1527, 0.4516, 0.8219], ["O", "8f", 0.1935, 0.0822, 0.5273], ["O", "8f", 0.2419, 0.2731, 0.8348], ["O", "8f", 0.2441, 0.2375, 0.636], ["O", "8f", 0.2496, 0.3966, 0.9916]], "relaxed_in": "r²SCAN", "starting_structure": "a calculated one from the Materials Project"}, "ground_state": {"method": "r²SCAN", "program": "our DFT code", "energy_above_hull_meV_per_atom": 0, "magnetic_order": "none"}, "notes_on_the_results": {"notes": ["VASP then ran HSE06 on three of the defect's structures and on the perfect cell, with the atoms held. Those are the states that were stable in r²SCAN or might become so, and the hybrid hasn't tested any other charge. The valence-band top is the perfect cell's highest level, moved by r²SCAN's step from its k-point to the true top, and the gap of 7.5 eV is HSE06's by our DFT code.", "As the Fermi level rises through the gap, the defect's charge goes from +1 to −1. (+1/−1) lies 4.01 eV above the valence-band top and 3.49 eV below the conduction-band bottom. It takes more than one electron at once (negative U), and there the charge 0 lies 1.33 eV higher.", "Counting from the valence-band top, the study from r²SCAN's energies, in the same gap, has (+1/−1) at 3.89 eV.", "At a charge of +1, it has 1 O at 0.99 Å. At a charge of −1, it has 1 P at 1.38 Å, and one P atom has moved 0.9 Å towards it.", "HSE06 often makes so wide a gap too narrow, by a few tenths of an eV or, in the widest, by over 2 eV, so levels may lie further from one edge or both than is given, and one just inside the true gap may be missed."]}, "run_times": {"this_property": ["Our DFT code, r²SCAN single point (80 atoms, 12 k-points): 15 s on 16 vCPUs (AMD EPYC).", "Our DFT code, HSE06 single point with band energies (80 atoms, 9 k-points, bands at 1 k-point): 5.8 min on 32 vCPUs (AMD EPYC).", "Our DFT code, r²SCAN single point with band energies (80 atoms, 30 k-points, bands at 4 k-points): 22 s on 16 vCPUs (AMD EPYC).", "Our DFT code, r²SCAN DFPT Γ-point phonons, permittivity and Born charges with their ground state (80 atoms, 12 k-points, further k-points of its own for the field's response): 7.9 min on 16 vCPUs (AMD EPYC).", "pydefect, finite-size charge corrections, 13 runs: 2 to 3 s each on 4 vCPUs, summing to 29 s.", "Its runs, timed or not, include those on the perfect crystal, and the semilocal search for the defect's structures."]}}